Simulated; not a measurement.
{"formula": "Rb2Tl3PuO6", "space_group": "C2/m", "property": "band gap", "method": {"name": "HSE06, without phonons or spin–orbit coupling", "program": "dft", "known_error": "We have no test on such magnets, and in our tests on four magnetic dioxides of actinides HSE06 missed the measured gap by 0.3 eV on average."}, "notes": ["Spin–orbit coupling, which is left out, splits a partly filled f shell, and may change this gap markedly.", "The remaining notes are on the crystal's structure and ground state.", "A partly filled 5f shell has several states in r²SCAN, and a calculation can end in one that is up to 0.1 eV per atom above the lowest, with another gap and another ranking of the magnetic orders.", "r²SCAN puts the filled 5f levels of plutonium too high and the empty ones too low, so the real gap may be much wider than r²SCAN's, as it was by 1.5 to 2 eV in our tests of three dioxides.", "r²SCAN can choose the wrong magnetic order, or give one to a crystal that really has none."], "caution": "The crystal's structure or ground state is in some doubt; see the notes after the results.", "structure": {"cell": {"a": 6.749, "b": 12.048, "c": 6.352, "beta": 108.84}, "sites": [["Rb", "4g", 0, 0.1717, 0], ["Tl", "2c", 0, 0, 0.5], ["Tl", "4h", 0, 0.3516, 0.5], ["Pu", "2b", 0, 0.5, 0], ["O", "4i", 0.3279, 0, 0.2379], ["O", "8j", 0.1839, 0.3863, 0.1761]], "relaxed_in": "r²SCAN", "starting_structure": "a calculated one from the Alexandria database"}, "values": {"band_gap_eV": 2.09, "gap_type": "direct", "valence_top_at": "Γ", "conduction_bottom_at": "Γ", "least_direct_gap_eV": 2.09, "band_gap_with_spin_orbit_eV": null}, "ground_state": {"method": "r²SCAN", "program": "dft", "energy_above_hull_meV_per_atom": 25, "band_gap_eV": 1.44, "band_gap_with_spin_orbit_eV": 1.23, "magnetic_order": "ferromagnetic", "kind_of_order_is_decided_in_this_method": false}, "notes_on_the_results": {"notes": ["Both edges belong to the majority spin.", "HSE06 with spin–orbit coupling isn't set up here for magnets. The change that the coupling makes in r²SCAN would leave a gap of 1.88 eV, but what it does to this partly filled shell there needn't hold in HSE06.", "The remaining notes are on the crystal's structure and ground state.", "The ground state's moments on plutonium are the spins alone, without the orbital moments that spin–orbit coupling brings. The real moments on plutonium, and their order, may be quite different, or they may vanish.", "The magnetic order is undecided, since the lowest states are too close to rank with confidence.", "The gap depends on the order: in r²SCAN and on the same k-points, another state, with opposed spins and no net moment, has a gap that is 0.05 eV wider."]}, "run_times": {"this_property": ["HSE06 single point with band energies, 2 runs (12 atoms, 30 k-points, bands at 4 k-points, spin-polarised): 2.5 to 3.4 min each on 16 vCPUs (Intel Xeon).", "PBEsol+U single point, 2 runs (12 atoms, 12 k-points, spin-polarised): 12 to 15 s each on 4 vCPUs (Intel Xeon).", "PBEsol+U search for the lowest filling of the orbitals (12 atoms, 12 k-points, spin-polarised, light settings): 75 s on 4 vCPUs (Intel Xeon).", "Together these used 1.7 vCPU-hours."]}}